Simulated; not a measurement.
{"material": "amorphous Zn₄₀In₃₄Sn₂₆ oxide", "family": "amorphous oxide semiconductors", "design": {"base": "In", "second": "Sn", "second_percent": 26, "third": "Zn", "third_percent": 40, "fourth": null, "fourth_percent": 0}, "nominal_atomic_percent": {"In": 13.99, "O": 58.85, "Sn": 10.7, "Zn": 16.46}, "method": "One cell of this glass, which learned potentials quenched from the melt and DFT then relaxed. One cell's values scatter about the glass's. Springs kept the hot anions from pairing. So fast a quench leaves more disorder than a real glass has, and the composition may really crystallise or unmix. VASP then calculated the cells in r²SCAN+rVV10 at one k-point, without spin. A cell counts as relaxed if no force is over 0.15 eV/Å. A learned potential proposes how the ions follow a strain or a field, and directions in which it slides are pinned. That can leave one cell's modulus a fifth too high. The moduli are Voigt's averages, an upper bound. Neighbours are counted within 1.32 times the cation's usual distance to its three nearest anions, and their means are over the cations. The mean bond length averages each kind of bond's median. The formation energy is from the elements' crystals and molecules, whose runs had their own cutoff and k-meshes, with no correction. The electrons' responses are plain r²SCAN's. The spectrum is of independent electrons on a finer mesh, with the empty bands raised by HSE06's shift. Tauc's line is fitted where α is 30,000 to 200,000 per cm, and no gap is given where it ends well below the cells' lowest transitions. The index is at 633 nm, from ε∞ in a finite field, with that spectrum's dispersion.", "check_against_measurements": {"summary": "Against measurements on dense films and bulk glasses of oxides and oxynitrides, this method's mean error, and its root-mean-square error in a change, were: density 1% low and 5% (45 cases); Young's modulus 18% low and 21% (29 cases); index 1% high and 3% (34 cases); dielectric constant κ 3% low and 37% (76 cases); Tauc gap 13% low and 23% (31 cases, and 1 with no value). Over amorphous materials of all sorts, they were 1% high and 2% for 50 bond lengths, and 1% high and 13% for 53 coordination numbers. No formation energy or thermal conductivity was compared.", "properties": {"density": {"bar": "met", "least_change_taken_as_resolved": "12%"}, "Young's modulus": {"bar": "missed, with an error in a change of 21% (23% among films), against a bar of 11% and 64% for predicting no change", "least_change_taken_as_resolved": "26%"}, "refractive index": {"bar": "missed, with an error in a change of 4.1% among films, against a bar of 3.5% and 19% for predicting no change", "least_change_taken_as_resolved": "7%"}, "dielectric constant κ": {"bar": "missed, with an error in a change of 37% (45% among films), against a bar of 15% and 90% for predicting no change", "least_change_taken_as_resolved": "57%"}, "mean bond length": {"bar": "missed, with an error in a change of 2.7% among films, against a bar of 2% and 22% for predicting no change", "least_change_taken_as_resolved": "4%"}, "mean coordination number": {"bar": "missed, with an error in a change of 13% (15% among films), against a bar of 10% and 69% for predicting no change", "least_change_taken_as_resolved": "17%"}}}, "atoms_in_the_cell": {"In": 14, "O": 60, "Sn": 11, "Zn": 17}, "density_g_per_cm3": 6.488, "youngs_modulus_gpa": 121.997, "mean_coordination": 5.167, "mean_bond_length_angstrom": 2.086, "formation_energy_ev_per_atom": -1.727, "bulk_modulus_gpa": 124.02, "shear_modulus_gpa": 45.656, "failures": [], "structure_from_the_learned_potential": {"cubic_cell_side_angstrom": 10.856, "positions_angstrom": {"In": [[5.898, 2.8, 5.002], [6.082, 8.582, 2.529], [7.704, 8.511, 7.92], [3.203, 6.986, 1.096], [3.528, 1.974, 9.932], [6.382, 5.705, 6.895], [6.473, 2.611, 8.307], [3.472, 5.407, 4.114], [5.763, 4.081, 0.332], [10.233, 10.214, 9.309], [0.33, 8.582, 6.668], [0.632, 1.512, 1.342], [0.439, 6.25, 3.661], [6.48, 10.414, 10.273]], "O": [[10.771, 3.233, 6.89], [4.876, 6.775, 2.517], [5.373, 6.081, 5.018], [10.207, 6.883, 5.469], [10.112, 3.697, 9.861], [6.491, 9.909, 6.465], [4.791, 3.576, 9.382], [4.363, 1.495, 5.871], [9.894, 8.165, 8.231], [10.109, 7.905, 2.884], [2.617, 3.991, 5.289], [1.814, 7.766, 8.143], [7.723, 6.824, 3.24], [4.686, 5.939, 10.738], [5.695, 8.787, 9.119], [2.311, 0.634, 0.145], [0.145, 10.772, 2.575], [7.263, 1.209, 0.451], [7.178, 8.059, 0.824], [7.552, 4.096, 4.286], [2.358, 2.151, 8.108], [4.444, 7.245, 7.236], [1.52, 3.061, 2.322], [7.473, 3.832, 9.97], [4.673, 2.412, 1.028], [1.189, 9.358, 4.97], [8.385, 1.752, 8.622], [3.413, 8.711, 10.617], [3.397, 10.114, 7.412], [0.315, 10.552, 7.522], [10.737, 5.582, 8.253], [1.71, 6.168, 10.652], [7.423, 7.469, 6.091], [4.612, 9.154, 4.224], [2.15, 5.753, 2.484], [5.455, 3.836, 6.824], [2.211, 6.867, 5.004], [7.551, 9.465, 3.725], [1.992, 3.554, 10.369], [1.401, 1.262, 5.229], [8.195, 9.906, 9.304], [7.243, 4.642, 1.711], [2.359, 8.692, 2.2], [0.294, 8.87, 10.685], [8.249, 4.562, 7.245], [7.209, 1.749, 6.323], [5.317, 10.208, 1.278], [10.387, 0.985, 10.544], [3.29, 0.633, 2.822], [6.236, 1.046, 3.808], [9.285, 1.311, 4.81], [9.388, 9.645, 5.52], [10.174, 5.35, 1.966], [9.468, 2.514, 1.661], [2.537, 4.82, 7.915], [10.418, 4.337, 4.412], [9.442, 6.52, 10.465], [4.831, 3.882, 3.391], [7.182, 6.494, 8.751], [5.29, 0.905, 9.034]], "Sn": [[3.709, 8.599, 8.61], [8.806, 5.174, 9.13], [6.288, 5.436, 3.305], [0.002, 0.065, 4.556], [0.322, 7.17, 9.577], [3.29, 10.214, 1.257], [7.619, 0.126, 5.096], [8.818, 2.231, 10.54], [0.92, 3.678, 8.595], [9.046, 3.971, 2.899], [8.741, 7.981, 4.52]], "Zn": [[3.367, 2.604, 2.49], [0.96, 3.099, 5.035], [9.1, 2.249, 6.851], [0.313, 9.048, 1.735], [5.454, 8.221, 5.722], [9.895, 5.055, 6.273], [2.639, 6.36, 6.832], [3.491, 3.24, 6.829], [4.273, 0.256, 4.408], [6.167, 7.202, 10.309], [2.745, 8.606, 4.181], [8.817, 6.97, 1.414], [1.075, 4.604, 1.075], [3.332, 5.014, 9.646], [5.083, 0.216, 7.193], [6.023, 1.225, 1.914], [1.948, 0.58, 7.022]]}}, "structure_relaxed_by_dft": {"cubic_cell_side_angstrom": 10.846, "positions_angstrom": {"In": [[5.89, 2.792, 5.003], [6.062, 8.582, 2.526], [7.696, 8.505, 7.905], [3.191, 6.982, 1.094], [3.529, 1.979, 9.922], [6.363, 5.703, 6.897], [6.478, 2.616, 8.3], [3.469, 5.413, 4.107], [5.754, 4.084, 0.328], [10.221, 10.212, 9.29], [0.337, 8.564, 6.656], [0.645, 1.519, 1.336], [0.44, 6.244, 3.661], [6.474, 10.405, 10.265]], "O": [[10.767, 3.225, 6.882], [4.87, 6.767, 2.516], [5.364, 6.072, 5.014], [10.201, 6.878, 5.471], [10.105, 3.693, 9.858], [6.49, 9.893, 6.455], [4.791, 3.584, 9.363], [4.348, 1.497, 5.871], [9.879, 8.159, 8.217], [10.101, 7.901, 2.89], [2.603, 4.019, 5.299], [1.817, 7.755, 8.134], [7.738, 6.788, 3.244], [4.68, 5.942, 10.738], [5.693, 8.781, 9.102], [2.305, 0.63, 0.129], [0.147, 10.769, 2.568], [7.256, 1.212, 0.456], [7.169, 8.054, 0.834], [7.536, 4.072, 4.28], [2.35, 2.144, 8.108], [4.445, 7.21, 7.234], [1.508, 3.059, 2.355], [7.474, 3.83, 9.973], [4.663, 2.417, 1.02], [1.193, 9.355, 4.964], [8.389, 1.752, 8.613], [3.411, 8.701, 10.598], [3.403, 10.087, 7.387], [0.326, 10.538, 7.505], [10.723, 5.576, 8.245], [1.708, 6.167, 10.636], [7.419, 7.451, 6.083], [4.611, 9.145, 4.215], [2.149, 5.747, 2.481], [5.445, 3.832, 6.816], [2.199, 6.869, 4.996], [7.54, 9.446, 3.715], [1.986, 3.544, 10.375], [1.414, 1.264, 5.212], [8.185, 9.898, 9.296], [7.236, 4.638, 1.707], [2.358, 8.682, 2.195], [0.296, 8.868, 10.668], [8.231, 4.55, 7.24], [7.2, 1.731, 6.322], [5.311, 10.202, 1.273], [10.384, 0.984, 10.532], [3.283, 0.636, 2.81], [6.229, 1.042, 3.805], [9.277, 1.318, 4.797], [9.374, 9.641, 5.516], [10.166, 5.343, 1.964], [9.462, 2.506, 1.666], [2.52, 4.813, 7.919], [10.4, 4.338, 4.409], [9.436, 6.511, 10.462], [4.819, 3.87, 3.393], [7.176, 6.486, 8.748], [5.289, 0.912, 9.028]], "Sn": [[3.709, 8.577, 8.594], [8.797, 5.17, 9.122], [6.283, 5.425, 3.305], [0.009, 0.07, 4.549], [0.317, 7.167, 9.565], [3.284, 10.203, 1.247], [7.616, 0.121, 5.085], [8.813, 2.228, 10.536], [0.917, 3.669, 8.592], [9.034, 3.966, 2.896], [8.734, 7.968, 4.517]], "Zn": [[3.366, 2.619, 2.498], [0.963, 3.097, 5.007], [9.099, 2.24, 6.829], [0.3, 9.043, 1.726], [5.443, 8.212, 5.72], [9.889, 5.046, 6.272], [2.624, 6.336, 6.813], [3.485, 3.235, 6.825], [4.251, 0.257, 4.404], [6.167, 7.198, 10.301], [2.742, 8.6, 4.171], [8.799, 6.956, 1.413], [1.066, 4.597, 1.073], [3.329, 5.027, 9.638], [5.087, 0.216, 7.187], [6.011, 1.232, 1.917], [1.963, 0.579, 7.007]]}}, "run_times": ["melt and quench on the learned potential PET-MAD-S 1.6 (with VASP's single points, to correct its pressure), 6 runs (97 to 102 atoms): 2,418 to 6,190 s each on 16 vCPUs (AMD EPYC, Intel Xeon).", "r²SCAN+rVV10 relaxation in VASP, 6 runs (97 to 102 atoms): 801 to 2,962 s each on 16 vCPUs (AMD EPYC).", "r²SCAN response to a field in VASP, 4 runs (97 to 102 atoms): 2,385 to 2,827 s each on 16 vCPUs (AMD EPYC).", "r²SCAN+rVV10 force constants in VASP, 4 runs (97 to 102 atoms): 1,295 to 2,455 s each on 16 vCPUs (AMD EPYC, Intel Xeon).", "r²SCAN+rVV10 elastic constants in VASP, 6 runs (97 to 102 atoms): 2,422 to 3,393 s each on 16 vCPUs (AMD EPYC, Intel Xeon).", "HSE06 levels in VASP, 4 runs (97 to 102 atoms): 228 to 365 s each on 16 vCPUs (AMD EPYC, Intel Xeon).", "r²SCAN optical spectrum in VASP, 4 runs (97 to 102 atoms): 1,410 to 2,788 s each on 16 vCPUs (AMD EPYC, Intel Xeon)."]}